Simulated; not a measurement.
{"formula": "Zn2Si2AsP3", "space_group": "C2", "property": "surface energy and band edges", "of": {"face": "(1 0 0)", "terminations": ["AsP, with ZnSi at 1.35 Å beneath it as cut", "ZnSi, with 2 P at 1.29 Å beneath it as cut"]}, "method": {"name": "r²SCAN on a slab", "program": "dft"}, "notes": ["The cut breaks 3.4 Si–As (2.35 Å), 3.4 Si–P (2.26 Å), 3.4 Zn–As (2.44 Å) and 3.4 Zn–P (2.36 Å) bonds per nm², for the two new faces together.", "The slab's two sides differ, so its energy and stress are their means, and any pair of numbers is in the order of the terminations.", "The slab is bare and stoichiometric. A learned potential (PET-OMat) chose its cut.", "The remaining notes are on the crystal's structure and ground state.", "The gap in r²SCAN is typically 20 to 30% too narrow, by our tests."], "caution": "Some of these results are doubtful; see the notes after them.", "structure": {"cell": {"a": 11.868, "b": 5.424, "c": 5.442, "beta": 116.99}, "sites": [["Zn", "4c", 0.1287, 0, 0.8703], ["Si", "4c", 0.1268, 0.5136, 0.3822], ["As", "2a", 0, 0.2696, 0], ["P", "2b", 0, 0.7427, 0.5], ["P", "4c", 0.2499, 0.7595, 0.268]], "relaxed_in": "r²SCAN", "starting_structure": "a calculated one from the Materials Project", "slab": {"atoms": 32, "thickness_A": 21.2, "surface_cell": {"a": 5.42, "b": 5.44, "gamma": 90.0}}}, "values": {"mean_surface_energy_J_per_m2": null, "ionisation_energy_eV": null, "electron_affinity_eV": null}, "ground_state": {"method": "r²SCAN", "program": "dft", "energy_above_hull_meV_per_atom": 4, "magnetic_order": "none"}, "notes_on_the_results": {"notes": ["As cut, the slab has an electric field inside, from a polar cut or from charge that passes between its sides, and it wasn't relaxed. Another termination of this face needn't have one. Such a field tilts a slab's levels, and makes its energy depend on its thickness. So its figures are unreliable, and none is given as a value."], "on_the_method": {"known_error": "None applies, since it gives no value."}}, "run_times": {"this_property": ["The learned potential PET-OMat, first guess at the structure, which DFT may not use (8 atoms): 11 s on 4 vCPUs (AMD EPYC).", "The learned potential PET-OMat, screening and relaxations of candidate slabs, 3 runs (at most 128 atoms): from 43 s (1 face) to 4.5 min (15 faces) on 16 vCPUs, summing to 6.0 min.", "r²SCAN single point, 22 runs: from 13 s (48 atoms, 6 k-points, cell with vacuum) to 2.2 min (32 atoms, 100 k-points, cell with vacuum) on 16 vCPUs (AMD EPYC), summing to 17 min.", "r²SCAN single point, 8 runs: from 14 s (8 atoms, 80 k-points) to 32 s (24 atoms, 16 k-points, cell with vacuum) on 4 vCPUs, summing to 2.9 min.", "r²SCAN relaxation in a fixed cell, 2 runs (24 atoms, 9 k-points, cell with vacuum): 44 s (5 steps) and 55 s (4 steps) on 4 vCPUs (Intel Xeon).", "r²SCAN relaxation in a fixed cell, 8 runs (cell with vacuum): from 28 s (40 atoms, 9 k-points, 5 steps) to 89 s (64 atoms, 15 k-points, 5 steps) on 16 vCPUs (AMD EPYC), summing to 6.6 min.", "r²SCAN single point with band energies, 5 runs (cell with vacuum): from 48 s (40 atoms, 16 k-points, bands at 20 k-points) to 2.4 min (64 atoms, 18 k-points, bands at 22 k-points) on 16 vCPUs (AMD EPYC), summing to 8.2 min.", "r²SCAN single point with band energies, 2 runs (8 atoms, bands at 1 k-point): 8 s (48 k-points) and 13 s (5×5×5 k-mesh) on 4 vCPUs (AMD EPYC).", "HSE06 single point with band energies (8 atoms, 5×5×5 k-mesh, bands at 3 k-points): 33 s on 16 vCPUs (AMD EPYC).", "HSE06 single point, 5 runs (cell with vacuum): from 1.8 min (24 atoms, 4 k-points) to 30 min (48 atoms, 6 k-points) on 16 vCPUs (AMD EPYC), summing to 78 min.", "Together these used 32 vCPU-hours.", "These runs were for 6 cuts of its faces together."]}}